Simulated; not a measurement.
{"property": "adsorption energy", "adsorbate": "HF", "adsorbate_name": "hydrogen fluoride", "adsorbate_formula": "HF", "surface": "bare monoclinic WO₃(001)", "series": ["Adsorption of the hydrides of C, N, O and F on bare monoclinic WO₃(001), changing the element", "Adsorption of the hydrogen halides on bare monoclinic WO₃(001), changing the halogen", "Adsorption of HF on bare oxides, changing the oxide"], "definition": "The energy of the slab with one adsorbate, less those of the relaxed clean slab and the free adsorbate, so that a negative one means binding. It has no zero-point, thermal or spin–orbit term.", "method": "Plane-wave PAW DFT, with a dipole correction and Gaussian smearing of 0.01 eV, extrapolated to none. r²SCAN+rVV10 relaxed the slabs at a cutoff of 570 eV with a shifted 2×2 mesh. rev-vdW-DF2, RPBE-D3, HSE06-D3 and ωB97M-V are self-consistent single points on those structures, at 510 eV (570 for ωB97M-V). D3 is the dftd3 library's, with zero damping for RPBE and Becke–Johnson damping for HSE06. The free adsorbate is in a box, at Γ. The DFT code's cutoffs are the middle of a smooth edge, and its single points have its search for lower electronic states. The slab's runs have no spin, and that with the adsorbate was tested for a magnetic state.", "slab": "The slab was cut from the bulk crystal, with 4 layers of octahedra, of which the lowest 2 are held. Half of the outer W keep their upright O. Its back is bare and relaxed. Its cell has 96 O and 32 W, and one adsorbate on one side, which is 0.92 per nm².", "search": "The learned potential PET-MAD with D3 proposed poses from 80 starts and 24 further moves. DFT took a few steps in 10 trials, and went on to relax 4. The search was for the whole molecule, and didn't look for its reactions, whose products may lie much lower. Starts were put in contact, so a barrier may lie between the gas and a structure here.", "known_errors": "Against 25 measured energies of small molecules on bare MgO, TiO₂ and ZnO, r²SCAN+rVV10 passed our check. It missed them by 0.12 eV on average (20% of their mean), always binding too strongly, and changes between like cases by 0.08 eV (23%). The other methods' errors in the energies were 9% in rev-vdW-DF2, 17% in RPBE-D3, 24% in HSE06-D3 and 19% in ωB97M-V. None of those adsorbates had F, so this case counts as unchecked. In 76 adsorptions of molecules on silicon and, less often, its oxide and nitride, mostly weak ones, the mean differences from our values corrected to CCSD(T) were 8% (0.05 eV) for r²SCAN+rVV10, 10% for rev-vdW-DF2, 12% for ωB97M-V, 15% for RPBE-D3 and 17% for HSE06-D3. In 70 random cases, two searches that were at least as thorough as this one differed by over 0.05 eV in five (by up to 1.2 eV, or about 50%), and in a sixth only one of them found a minimum with the molecule whole. So a lower structure is missed in a few per cent or more. In 25 cases, 1.3 to 2 times the area moved the energy by 0.02 eV on average (1%), and 0.19 at most. In 27 cases on nine crystalline faces, a slab half as thick again moved it by 0.01 eV on average (1%) and 0.08 at most, but on rutile TiO₂(110) the thickness moved it by up to 0.3 eV (12%).", "notes": ["The crystal's relaxed lattice is up to 2.5% from the measured one (Acta Cryst. B 25, 1420), and the slab's W planes lie 3 to 4% further apart than in that relaxed crystal."], "adsorption_energy_eV": {"r²SCAN+rVV10": -0.85, "rev-vdW-DF2": -0.69, "RPBE-D3": -0.37, "HSE06-D3": -0.54, "ωB97M-V": -0.73}, "agreement": "The 5 functionals agree on the sign. They span 0.48 eV, or 56% of r²SCAN+rVV10's value.", "log10_of_the_desorption_rate_per_s": {"about": "Only an estimate, which takes the binding energy for the barrier. Its prefactor of 1e15 per second is assumed, and could be off by two or three powers of ten. Each 0.1 eV of error in the energy is about another, and r²SCAN+rVV10 mostly binds too strongly, so the true rate is probably higher, and may lie outside the range. A reaction may come first.", "150 °C": {"r²SCAN+rVV10": 5, "range_over_the_functionals": [5, 11]}, "300 °C": {"r²SCAN+rVV10": 8, "range_over_the_functionals": [8, 12]}}, "in_r²SCAN+rVV10": {"geometry": {"about": "A bond here is a distance within 0.4 Å of the sum of two covalent radii, or 0.3 Å with H.", "binding": "Its F is bonded to 1 W of the surface. It donates 1 hydrogen bond.", "bonds_to_the_surface": {"adsorbate F to surface W (which had bonds to 5 O)": {"ang": [2.33], "bond_index_ICOBI": [0.17]}}, "hydrogen_bonds_ang": [{"adsorbate F–H···O": 1.53}], "height_of_its_lowest_F_over_the_outermost_O_ang": -0.12, "its_most_changed_bonds_free_and_adsorbed_ang": {"F–H": [[0.921, 0.985]]}, "largest_move_in_the_slab_but_for_H_ang": {"O": 0.37}, "shortest_distance_to_its_periodic_images_ang": 9.74}, "parts_of_the_energy_eV": {"straining_the_slab": 0.28, "straining_the_adsorbate": 0.1, "joining_the_two_in_those_shapes": -1.23}, "rVV10's_term_within_the_whole_eV": -0.15, "bader_charges_e": {"net_on_the_adsorbate's_atoms": -0.01, "at_its_closest_bonds_before_and_after": {"adsorbate F": [-0.72, -0.75], "surface W (which had bonds to 5 O)": [3.13, 3.17]}}, "dipole_of_the_free_adsorbate_debye": 1.79, "shift_of_the_vacuum_level_on_adsorption_eV": -0.01, "vibrations": {"about": "Harmonic and unscaled. The slab is fixed. Modes against the surface are rough, and those under 100 cm⁻¹ aren't listed.", "free_per_cm": [4092], "adsorbed_per_cm": [2779, 1025, 829, 276, 227, 150], "change_of_zero_point_energy_on_adsorption_eV": 0.07}, "structure": {"about": "In Å, from the slab's nearest atom, with z along the outward normal.", "cell_ang": [[10.416, 0.0, 0.0], [-0.042, 10.416, 0.0], [0.0, 0.0, 33.0]], "adsorbate": ["F -1.77 -1.76 0.02", "H -1.07 -1.08 0.15"], "nearest_atoms_of_the_slab": ["O 0.00 0.00 0.00", "W -2.40 -1.96 -2.22", "O -0.98 -0.81 -2.35", "O -3.55 -0.58 -1.68", "O -1.22 -3.45 -2.06", "W 0.25 0.57 -1.61", "O -3.74 -3.18 -1.49", "O -0.11 -4.61 0.17", "O -1.27 1.74 -1.66", "O 1.67 -0.63 -2.08", "O 1.42 -3.14 -1.55", "W 0.19 -4.58 -1.49"]}}, "orbital_levels_from_the_vacuum_eV": {"about": "A thin slab's edges differ from a thick crystal's, and may be those of either face. An empty level within 1.2 eV of the vacuum is left out.", "r²SCAN+rVV10": {"clean_slab_over_the_whole_zone": {"highest_filled": -8.24, "lowest_empty": -6.9}, "free_adsorbate": {"highest_filled": -10.07}, "clean_slab_on_the_mesh": {"highest_filled": -8.37, "lowest_empty": -6.31}, "with_the_adsorbate_on_the_mesh": {"highest_filled": -8.33, "lowest_empty": -6.31, "shares_of_those_on_the_adsorbate": [0.0, 0.0]}}, "HSE06": {"clean_slab_over_the_whole_zone": {"highest_filled": -8.99, "lowest_empty": -6.78}, "free_adsorbate": {"highest_filled": -11.42}, "clean_slab_on_the_mesh": {"highest_filled": -9.12, "lowest_empty": -6.17}, "with_the_adsorbate_on_the_mesh": {"highest_filled": -9.09, "lowest_empty": -6.17, "shares_of_those_on_the_adsorbate": [0.0, 0.0]}}}, "runs_below": "They are those on the slab with its adsorbate, and any that ran out of memory. The references' had like inputs, and are left out with their warnings. The first steps were stopped after six on purpose, which the DFT code can call a failure.", "run_times": ["search for poses with the learned potential PET-MAD-S 1.6.0 and D3 (130 atoms): 895 s on 16 vCPUs (Intel Xeon).", "r²SCAN+rVV10 first steps from several poses in the DFT code, 3 runs (130 atoms): 602 to 777 s each on 8 vCPUs (AMD EPYC, Intel Xeon).", "r²SCAN+rVV10 relaxation, 4 runs (130 atoms): 159 to 240 s each on 8 vCPUs (AMD EPYC).", "r²SCAN+rVV10 forces at displaced structures, for vibrations, in the DFT code (130 atoms): 661 s on 8 vCPUs (AMD EPYC).", "r²SCAN+rVV10 single point, 2 runs (130 atoms): 365 to 1,006 s each on 16 vCPUs (Intel Xeon).", "rev-vdW-DF2 and RPBE single points (130 atoms): 82 s on 8 vCPUs (AMD EPYC).", "HSE06 single point (130 atoms): 1,302 s on 16 vCPUs (AMD EPYC).", "ωB97M-V single point (130 atoms): 2,633 s on 16 vCPUs (AMD EPYC)."]}